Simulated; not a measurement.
{"material": "amorphous Zr₀.₉Al₀.₁O₁.₉₅ on AlGaAs₂", "family": "amorphous insulators on silicon, germanium and other cubic channels", "design": {"channel": "AlGaAs2", "host": "Zr", "guest": "Al", "share": 0.1, "nitrogen": 0}, "what": "one periodic stack of amorphous Zr₀.₉Al₀.₁O₁.₉₅ and AlGaAs₂(001), with two interfaces", "formula": "Al28Ga24Zr39As40O96", "method": "A stack is periodic, with two abrupt interfaces on AlGaAs₂(001), and has no native oxide, interlayer, hydrogen or fixed charge. Both of the channel's faces end in Al and Ga. The insulator has just enough extra anions to take the electrons of the faces' cut bonds. The channel is an unstrained, ordered cell of eight atoms, and not a random alloy. The insulator was melted and quenched between the faces by the learned potential PET-MAD, with every mass set to 25 u, under restraints that keep the channel whole, its back bonds free of anions, the anions apart and the film unpolarised. Then r²SCAN relaxed it for up to about eight steps at one k-point, with the channel's inner planes held, and lined up the two sides by the potentials at their atoms. The insulator's edges are medians over 6 cells of the glass alone, which PET-MAD quenched and r²SCAN relaxed. They are from PBE0 with 1/ε∞ of exact exchange, in one snapshot of PET-MAD's zero-point and 300 K vibrations. The channel's edges are HSE06's at r²SCAN's lattice, with the valence edge raised as spin–orbit coupling raises r²SCAN's. The code is our DFT code, but for the channel's lattice and spin–orbit shift and the glass's ε∞, which are VASP's.", "check_against_measurements": {"summary": "This method failed its check, against internal photoemission from one group on 12 channels and photoemission from seven groups on silicon. Between channels, a change in the insulator's conduction edge over the channel's valence edge was 0.68 eV off (root mean square), where 0.5 was allowed and predicting no change gives 0.70. A change of insulator was 0.69 eV off for electrons, against 0.64, and 0.87 for holes, against 0.92. Without silica, both were about twice as far off as predicting no change. Against internal photoemission, the conduction edges of insulators other than silica lay 0.5 eV too low on silicon, on average, and 0.5 eV too high on germanium. Barriers for holes were 0.7 eV too high on average, and Al₂O₃'s and HfO₂'s on silicon 0.9 to 2.3 eV too high. Nine of the alloy channels weren't compared, SiGe among them. The channel's gap, which the barrier for electrons subtracts, is unchecked, as are the density, the permittivity and the bonds.", "properties": {}}, "caveats": ["The potential feels no long-range field, and it sets where the ions near the interface end up, and so the interface's dipole. Melting eight pairs again in r²SCAN moved their mean barriers by up to 0.7 eV, and the standard errors leave that out.", "A stack has a gap if r²SCAN gives it over 0.3 eV at its one k-point. The others are averaged in, and the mean is unsound if they are the majority.", "By our own rule, a cell is partly crystallised if its cations' strongest Bragg peak is over half a perfect crystal's. Glassy ones have 0.15 to 0.4 of it, and some lie between.", "The hybrid's gaps of these glasses can miss those of real films by about 2 eV either way. Silica's is 9.9 eV against a measured 8.9 (Afanas'ev and Stesmans, 2000)."], "this_stack": {"electron_barrier_ev": 1.132, "hole_barrier_ev": 2.777, "r2scan_gap_at_one_k_point_ev": 2.037}, "mean_of_all_stacks": {"electron_barrier_ev": 0.97, "hole_barrier_ev": 2.939, "percent_with_a_gap": 100.0}, "partly_crystallised": false, "strongest_bragg_peak_of_the_cations": 0.216, "mean_atom_of_the_channel_faces": {"bonds_to_insulator_anions": 1.938, "bonds_to_insulator_cations": 0.125, "bonds_along_the_face": 0.0, "share_with_under_four_bonds": 0.062}, "largest_force_left_ev_angstrom": 0.068, "quench_ps": 13.8, "structure_from_learned_potential": {"lattice_angstrom": [[11.347, 0.0, 0.0], [0.0, 11.347, 0.0], [0.0, 0.0, 30.375]], "sites_fractional": [["Al", 0.0222, 0.016, 0.4754], ["Ga", 0.2173, 0.2307, 0.4677], ["Al", 0.0167, 0.5119, 0.4655], ["Ga", 0.231, 0.7224, 0.4633], ["Al", 0.519, 0.0388, 0.474], ["Ga", 0.7405, 0.2301, 0.4493], ["Al", 0.525, 0.5098, 0.4733], ["Ga", 0.7252, 0.7122, 0.4724], ["As", 0.1191, 0.371, 0.418], ["As", 0.3706, 0.1265, 0.4235], ["As", 0.1192, 0.8734, 0.423], ["As", 0.3825, 0.6151, 0.4231], ["As", 0.6224, 0.3827, 0.4157], ["As", 0.8885, 0.1101, 0.4184], ["As", 0.6208, 0.875, 0.4298], ["As", 0.8716, 0.622, 0.4224], ["Al", 0.9974, 0.2466, 0.3719], ["Ga", 0.2486, 0.9966, 0.3758], ["Al", 0.9969, 0.7511, 0.375], ["Ga", 0.2532, 0.497, 0.3743], ["Al", 0.4946, 0.2501, 0.374], ["Ga", 0.7475, 0.9903, 0.3758], ["Al", 0.5001, 0.7516, 0.377], ["Ga", 0.7524, 0.5008, 0.372], ["As", 0.1246, 0.125, 0.3269], ["As", 0.3754, 0.375, 0.3269], ["As", 0.1246, 0.625, 0.3269], ["As", 0.3754, 0.875, 0.3269], ["As", 0.6246, 0.125, 0.3269], ["As", 0.8754, 0.375, 0.3269], ["As", 0.6246, 0.625, 0.3269], ["As", 0.8754, 0.875, 0.3269], ["Al", 0.0, 0.0, 0.2802], ["Ga", 0.25, 0.25, 0.2802], ["Al", 0.0, 0.5, 0.2802], ["Ga", 0.25, 0.75, 0.2802], ["Al", 0.5, 0.0, 0.2802], ["Ga", 0.75, 0.25, 0.2802], ["Al", 0.5, 0.5, 0.2802], ["Ga", 0.75, 0.75, 0.2802], ["As", 0.1246, 0.375, 0.2335], ["As", 0.3754, 0.125, 0.2335], ["As", 0.1246, 0.875, 0.2335], ["As", 0.3754, 0.625, 0.2335], ["As", 0.6246, 0.375, 0.2335], ["As", 0.8754, 0.125, 0.2335], ["As", 0.6246, 0.875, 0.2335], ["As", 0.8754, 0.625, 0.2335], ["Al", 0.0, 0.25, 0.1868], ["Ga", 0.25, 0.0, 0.1868], ["Al", 0.0, 0.75, 0.1868], ["Ga", 0.25, 0.5, 0.1868], ["Al", 0.5, 0.25, 0.1868], ["Ga", 0.75, 0.0, 0.1868], ["Al", 0.5, 0.75, 0.1868], ["Ga", 0.75, 0.5, 0.1868], ["As", 0.1246, 0.125, 0.1401], ["As", 0.3754, 0.375, 0.1401], ["As", 0.1246, 0.625, 0.1401], ["As", 0.3754, 0.875, 0.1401], ["As", 0.6246, 0.125, 0.1401], ["As", 0.8754, 0.375, 0.1401], ["As", 0.6246, 0.625, 0.1401], ["As", 0.8754, 0.875, 0.1401], ["Al", 0.006, 0.9969, 0.0953], ["Ga", 0.2532, 0.25, 0.0904], ["Al", 0.9999, 0.5035, 0.0905], ["Ga", 0.2483, 0.752, 0.0901], ["Al", 0.4932, 0.0026, 0.0939], ["Ga", 0.7492, 0.2555, 0.0942], ["Al", 0.4967, 0.5035, 0.0914], ["Ga", 0.7535, 0.7502, 0.0949], ["As", 0.1185, 0.367, 0.0414], ["As", 0.3872, 0.1276, 0.0417], ["As", 0.1195, 0.8803, 0.0442], ["As", 0.3869, 0.6389, 0.0395], ["As", 0.626, 0.3778, 0.0467], ["As", 0.8885, 0.1317, 0.0519], ["As", 0.6204, 0.8735, 0.0513], ["As", 0.8872, 0.6501, 0.0442], ["Al", 0.0195, 0.2063, 0.9931], ["Ga", 0.2398, 0.0164, 0.9988], ["Al", 0.9528, 0.8215, 0.9908], ["Ga", 0.2409, 0.5131, 0.005], ["Al", 0.5444, 0.2275, 0.9948], ["Ga", 0.7472, 0.0131, 0.0143], ["Al", 0.5594, 0.7438, 0.9901], ["Ga", 0.7465, 0.5254, 0.0087], ["O", 0.56, 0.9862, 0.8731], ["Zr", 0.7398, 0.5373, 0.7837], ["O", 0.1368, 0.5955, 0.4863], ["Zr", 0.0192, 0.6077, 0.7361], ["O", 0.7821, 0.2941, 0.5035], ["Zr", 0.7233, 0.8995, 0.9123], ["O", 0.1336, 0.4291, 0.6004], ["Zr", 0.5854, 0.8459, 0.6174], ["O", 0.3789, 0.9558, 0.7119], ["O", 0.8079, 0.7178, 0.7889], ["O", 0.1704, 0.21, 0.7485], ["Zr", 0.8936, 0.71, 0.8518], ["Zr", 0.0704, 0.2618, 0.6983], ["O", 0.6908, 0.4262, 0.5595], ["Zr", 0.0155, 0.7851, 0.6424], ["Zr", 0.2859, 0.8018, 0.7023], ["Al", 0.5664, 0.1052, 0.8321], ["O", 0.7849, 0.1084, 0.6697], ["O", 0.8236, 0.8947, 0.8571], ["Zr", 0.0297, 0.9319, 0.7397], ["O", 0.4467, 0.4638, 0.7192], ["O", 0.923, 0.7998, 0.707], ["Zr", 0.1728, 0.4741, 0.5401], ["O", 0.0629, 0.7983, 0.5778], ["Zr", 0.2038, 0.7853, 0.8168], ["Zr", 0.8115, 0.121, 0.7379], ["O", 0.8214, 0.9037, 0.974], ["Zr", 0.8795, 0.4966, 0.6545], ["Zr", 0.8735, 0.3422, 0.5553], ["O", 0.7162, 0.123, 0.8129], ["O", 0.9262, 0.3296, 0.6619], ["O", 0.0305, 0.0695, 0.8849], ["Zr", 0.8715, 0.8566, 0.5622], ["O", 0.3912, 0.4847, 0.6325], ["O", 0.4809, 0.3962, 0.5084], ["O", 0.2282, 0.3775, 0.6809], ["O", 0.6403, 0.8462, 0.6786], ["O", 0.6674, 0.3816, 0.7674], ["O", 0.2907, 0.9442, 0.9453], ["O", 0.6372, 0.6189, 0.724], ["Zr", 0.4806, 0.6643, 0.7565], ["O", 0.2464, 0.6456, 0.8554], ["Zr", 0.3062, 0.2873, 0.8435], ["O", 0.9797, 0.0852, 0.7024], ["O", 0.4592, 0.027, 0.5259], ["O", 0.9375, 0.2505, 0.8475], ["O", 0.2342, 0.0076, 0.5742], ["O", 0.4549, 0.7329, 0.8836], ["Zr", 0.6014, 0.2912, 0.5318], ["Al", 0.548, 0.3265, 0.9013], ["O", 0.2748, 0.8978, 0.8626], ["O", 0.5759, 0.6001, 0.8093], ["Zr", 0.722, 0.5373, 0.9124], ["O", 0.1018, 0.175, 0.6383], ["Al", 0.0248, 0.2236, 0.8958], ["O", 0.5375, 0.2078, 0.5847], ["O", 0.5692, 0.8249, 0.7592], ["O", 0.5627, 0.8528, 0.9481], ["Zr", 0.1616, 0.1708, 0.5689], ["O", 0.0544, 0.8252, 0.8548], ["O", 0.629, 0.1577, 0.7191], ["O", 0.411, 0.8712, 0.6001], ["O", 0.0322, 0.6021, 0.6633], ["O", 0.9328, 0.9518, 0.5139], ["O", 0.1222, 0.107, 0.973], ["O", 0.7781, 0.0742, 0.906], ["O", 0.7073, 0.5162, 0.6428], ["Zr", 0.5557, 0.9768, 0.7234], ["O", 0.7779, 0.2219, 0.5978], ["O", 0.1268, 0.8855, 0.6858], ["O", 0.7782, 0.7219, 0.9056], ["O", 0.9317, 0.031, 0.7838], ["Zr", 0.0043, 0.3572, 0.797], ["O", 0.6171, 0.1566, 0.4823], ["O", 0.275, 0.1253, 0.8269], ["O", 0.3796, 0.3095, 0.7812], ["Zr", 0.728, 0.5974, 0.574], ["O", 0.3404, 0.4394, 0.8787], ["Zr", 0.2176, 0.5505, 0.6399], ["O", 0.6789, 0.1456, 0.9815], ["O", 0.9213, 0.2663, 0.7505], ["O", 0.4961, 0.2349, 0.8569], ["Zr", 0.1614, 0.5106, 0.8895], ["O", 0.5816, 0.6678, 0.6067], ["Zr", 0.4141, 0.0523, 0.5859], ["Zr", 0.1258, 0.9296, 0.9042], ["Zr", 0.2445, 0.8061, 0.5729], ["Zr", 0.5285, 0.303, 0.7403], ["O", 0.1451, 0.3174, 0.8905], ["Zr", 0.6436, 0.1853, 0.6418], ["Zr", 0.5411, 0.5509, 0.6638], ["O", 0.2833, 0.7955, 0.5123], ["O", 0.7015, 0.32, 0.9109], ["Zr", 0.8652, 0.0681, 0.8433], ["O", 0.6383, 0.6202, 0.9742], ["O", 0.0783, 0.4312, 0.736], ["O", 0.0022, 0.4316, 0.5154], ["O", 0.7824, 0.5474, 0.8503], ["O", 0.217, 0.7342, 0.6405], ["O", 0.3297, 0.7694, 0.7669], ["O", 0.8234, 0.478, 0.9587], ["Zr", 0.3737, 0.3075, 0.6527], ["O", 0.3174, 0.2053, 0.6037], ["O", 0.9365, 0.9522, 0.6183], ["Zr", 0.4338, 0.577, 0.8544], ["O", 0.703, 0.9055, 0.5766], ["O", 0.2137, 0.6056, 0.7156], ["O", 0.7458, 0.9556, 0.7407], ["O", 0.8521, 0.7203, 0.615], ["O", 0.2311, 0.3053, 0.5251], ["O", 0.6208, 0.6076, 0.4997], ["O", 0.1789, 0.3999, 0.8112], ["Zr", 0.2683, 0.4464, 0.7498], ["Zr", 0.7479, 0.7767, 0.7285], ["O", 0.1243, 0.1173, 0.4971], ["O", 0.3615, 0.5536, 0.7912], ["O", 0.8853, 0.5009, 0.5872], ["O", 0.1919, 0.5457, 0.9509], ["O", 0.1864, 0.9542, 0.7694], ["O", 0.4337, 0.6956, 0.6878], ["O", 0.8504, 0.5695, 0.7169], ["O", 0.4782, 0.2797, 0.9488], ["O", 0.068, 0.7503, 0.7721], ["O", 0.9319, 0.2359, 0.9452], ["O", 0.5562, 0.4843, 0.8929], ["O", 0.0102, 0.5889, 0.8753], ["O", 0.9855, 0.2024, 0.5677], ["O", 0.2491, 0.6098, 0.573], ["Al", 0.7737, 0.2063, 0.9371], ["Zr", 0.3037, 0.096, 0.762], ["O", 0.935, 0.5159, 0.7915], ["Zr", 0.9262, 0.1242, 0.6292], ["O", 0.0406, 0.8294, 0.945], ["O", 0.5414, 0.0347, 0.6408], ["O", 0.5586, 0.3337, 0.6668], ["Zr", 0.4255, 0.8935, 0.901], ["O", 0.4874, 0.0742, 0.7815], ["O", 0.3902, 0.2016, 0.7052], ["O", 0.8046, 0.7141, 0.5275]]}, "structure_after_r2scan": {"lattice_angstrom": [[11.347, 0.0, 0.0], [0.0, 11.347, 0.0], [0.0, 0.0, 30.375]], "sites_fractional": [["Al", 0.0206, 0.0156, 0.4752], ["Ga", 0.2164, 0.2311, 0.4684], ["Al", 0.0163, 0.5107, 0.4651], ["Ga", 0.2304, 0.7217, 0.4636], ["Al", 0.5165, 0.0389, 0.4739], ["Ga", 0.7401, 0.2293, 0.45], ["Al", 0.5261, 0.5069, 0.4725], ["Ga", 0.7249, 0.7121, 0.4724], ["As", 0.1201, 0.3703, 0.4181], ["As", 0.369, 0.1267, 0.4238], ["As", 0.1197, 0.8726, 0.4233], ["As", 0.3819, 0.6151, 0.4235], ["As", 0.6245, 0.3812, 0.4153], ["As", 0.8878, 0.1108, 0.4185], ["As", 0.6209, 0.8749, 0.4303], ["As", 0.8713, 0.6229, 0.4225], ["Al", 0.9971, 0.2467, 0.3719], ["Ga", 0.248, 0.9963, 0.3757], ["Al", 0.9973, 0.7512, 0.3749], ["Ga", 0.2533, 0.4977, 0.3743], ["Al", 0.4943, 0.2495, 0.3742], ["Ga", 0.747, 0.9904, 0.3759], ["Al", 0.5002, 0.7515, 0.3771], ["Ga", 0.7533, 0.5016, 0.3719], ["As", 0.1246, 0.125, 0.3269], ["As", 0.3754, 0.375, 0.3269], ["As", 0.1246, 0.625, 0.3269], ["As", 0.3754, 0.875, 0.3269], ["As", 0.6246, 0.125, 0.3269], ["As", 0.8754, 0.375, 0.3269], ["As", 0.6246, 0.625, 0.3269], ["As", 0.8754, 0.875, 0.3269], ["Al", 0.0, 0.0, 0.2802], ["Ga", 0.25, 0.25, 0.2802], ["Al", 0.0, 0.5, 0.2802], ["Ga", 0.25, 0.75, 0.2802], ["Al", 0.5, 0.0, 0.2802], ["Ga", 0.75, 0.25, 0.2802], ["Al", 0.5, 0.5, 0.2802], ["Ga", 0.75, 0.75, 0.2802], ["As", 0.1246, 0.375, 0.2335], ["As", 0.3754, 0.125, 0.2335], ["As", 0.1246, 0.875, 0.2335], ["As", 0.3754, 0.625, 0.2335], ["As", 0.6246, 0.375, 0.2335], ["As", 0.8754, 0.125, 0.2335], ["As", 0.6246, 0.875, 0.2335], ["As", 0.8754, 0.625, 0.2335], ["Al", 0.0, 0.25, 0.1868], ["Ga", 0.25, 0.0, 0.1868], ["Al", 0.0, 0.75, 0.1868], ["Ga", 0.25, 0.5, 0.1868], ["Al", 0.5, 0.25, 0.1868], ["Ga", 0.75, 0.0, 0.1868], ["Al", 0.5, 0.75, 0.1868], ["Ga", 0.75, 0.5, 0.1868], ["As", 0.1246, 0.125, 0.1401], ["As", 0.3754, 0.375, 0.1401], ["As", 0.1246, 0.625, 0.1401], ["As", 0.3754, 0.875, 0.1401], ["As", 0.6246, 0.125, 0.1401], ["As", 0.8754, 0.375, 0.1401], ["As", 0.6246, 0.625, 0.1401], ["As", 0.8754, 0.875, 0.1401], ["Al", 0.0062, 0.9966, 0.0948], ["Ga", 0.2532, 0.2493, 0.0908], ["Al", 0.9999, 0.503, 0.0904], ["Ga", 0.2488, 0.7515, 0.0904], ["Al", 0.4934, 0.0022, 0.0934], ["Ga", 0.7488, 0.2553, 0.0943], ["Al", 0.4974, 0.5027, 0.0911], ["Ga", 0.7532, 0.7504, 0.0949], ["As", 0.1176, 0.3649, 0.0413], ["As", 0.3861, 0.1278, 0.0413], ["As", 0.1193, 0.878, 0.0434], ["As", 0.3877, 0.6391, 0.0388], ["As", 0.6261, 0.3766, 0.046], ["As", 0.8879, 0.132, 0.0512], ["As", 0.6196, 0.8717, 0.0505], ["As", 0.8872, 0.6501, 0.0437], ["Al", 0.0194, 0.2049, 0.9926], ["Ga", 0.2389, 0.0156, 0.9984], ["Al", 0.9517, 0.8195, 0.9905], ["Ga", 0.2404, 0.5118, 0.0051], ["Al", 0.5432, 0.227, 0.9946], ["Ga", 0.7466, 0.012, 0.0142], ["Al", 0.5584, 0.7408, 0.9896], ["Ga", 0.747, 0.5238, 0.0082], ["O", 0.5583, 0.9851, 0.872], ["Zr", 0.7371, 0.5381, 0.7837], ["O", 0.1365, 0.5944, 0.486], ["Zr", 0.0173, 0.6067, 0.7363], ["O", 0.7816, 0.2909, 0.5044], ["Zr", 0.724, 0.8966, 0.9129], ["O", 0.1305, 0.4302, 0.601], ["Zr", 0.5834, 0.845, 0.6174], ["O", 0.3776, 0.9555, 0.7119], ["O", 0.8061, 0.718, 0.7887], ["O", 0.1721, 0.2113, 0.7479], ["Zr", 0.8927, 0.7089, 0.8519], ["Zr", 0.0688, 0.2614, 0.6986], ["O", 0.6905, 0.4271, 0.5584], ["Zr", 0.0136, 0.7854, 0.6425], ["Zr", 0.2835, 0.802, 0.7024], ["Al", 0.5657, 0.1046, 0.8318], ["O", 0.7822, 0.1056, 0.67], ["O", 0.824, 0.8931, 0.8575], ["Zr", 0.0277, 0.9311, 0.74], ["O", 0.4456, 0.4661, 0.72], ["O", 0.9206, 0.8006, 0.7069], ["Zr", 0.1706, 0.4744, 0.5405], ["O", 0.0604, 0.7993, 0.578], ["Zr", 0.2033, 0.7834, 0.8173], ["Zr", 0.8092, 0.1218, 0.7383], ["O", 0.82, 0.9016, 0.9735], ["Zr", 0.8773, 0.496, 0.6551], ["Zr", 0.8724, 0.3412, 0.5558], ["O", 0.7155, 0.1232, 0.8126], ["O", 0.924, 0.3288, 0.6621], ["O", 0.0291, 0.0679, 0.884], ["Zr", 0.8693, 0.8568, 0.5619], ["O", 0.3895, 0.485, 0.633], ["O", 0.4813, 0.3941, 0.5078], ["O", 0.2275, 0.3777, 0.681], ["O", 0.6392, 0.8458, 0.6784], ["O", 0.668, 0.3817, 0.7666], ["O", 0.2891, 0.943, 0.9447], ["O", 0.6351, 0.619, 0.7237], ["Zr", 0.4776, 0.6641, 0.7563], ["O", 0.2451, 0.6444, 0.8562], ["Zr", 0.3049, 0.2862, 0.8439], ["O", 0.9776, 0.0861, 0.7023], ["O", 0.4572, 0.0276, 0.5262], ["O", 0.9366, 0.2492, 0.8475], ["O", 0.2327, 0.0065, 0.5746], ["O", 0.4547, 0.7319, 0.8831], ["Zr", 0.6003, 0.2898, 0.5322], ["Al", 0.5472, 0.3252, 0.9013], ["O", 0.2746, 0.896, 0.8622], ["O", 0.573, 0.5994, 0.8086], ["Zr", 0.7206, 0.5354, 0.9128], ["O", 0.1007, 0.1752, 0.6387], ["Al", 0.0241, 0.2214, 0.8956], ["O", 0.5351, 0.2089, 0.5859], ["O", 0.5672, 0.8241, 0.7585], ["O", 0.5629, 0.8506, 0.9475], ["Zr", 0.1592, 0.1693, 0.5695], ["O", 0.0547, 0.8242, 0.8546], ["O", 0.6276, 0.1596, 0.7191], ["O", 0.4089, 0.871, 0.6004], ["O", 0.0298, 0.6017, 0.6632], ["O", 0.9299, 0.9503, 0.5132], ["O", 0.1224, 0.1067, 0.972], ["O", 0.7764, 0.0728, 0.9057], ["O", 0.7053, 0.5147, 0.6426], ["Zr", 0.5544, 0.9771, 0.7231], ["O", 0.7756, 0.2228, 0.5989], ["O", 0.1245, 0.886, 0.6858], ["O", 0.7789, 0.7196, 0.9057], ["O", 0.9295, 0.0306, 0.7835], ["Zr", 0.0018, 0.3574, 0.7976], ["O", 0.615, 0.1562, 0.4821], ["O", 0.2744, 0.1244, 0.8267], ["O", 0.3781, 0.31, 0.7814], ["Zr", 0.7274, 0.5968, 0.5741], ["O", 0.3384, 0.4382, 0.8785], ["Zr", 0.2159, 0.5505, 0.6401], ["O", 0.6774, 0.1444, 0.9813], ["O", 0.9208, 0.2655, 0.751], ["O", 0.4956, 0.2342, 0.8565], ["Zr", 0.16, 0.5087, 0.8898], ["O", 0.5806, 0.6672, 0.6066], ["Zr", 0.4128, 0.0525, 0.5863], ["Zr", 0.1254, 0.9293, 0.9044], ["Zr", 0.243, 0.8067, 0.5733], ["Zr", 0.5267, 0.3047, 0.7407], ["O", 0.145, 0.3144, 0.8901], ["Zr", 0.6421, 0.1861, 0.6426], ["Zr", 0.54, 0.5506, 0.664], ["O", 0.2805, 0.7963, 0.5128], ["O", 0.7006, 0.3181, 0.9106], ["Zr", 0.8641, 0.0661, 0.8433], ["O", 0.6375, 0.6173, 0.9734], ["O", 0.0767, 0.4305, 0.7365], ["O", 0.9995, 0.4323, 0.5154], ["O", 0.7795, 0.5482, 0.8499], ["O", 0.2132, 0.7348, 0.6407], ["O", 0.3282, 0.769, 0.7667], ["O", 0.8245, 0.4767, 0.9581], ["Zr", 0.3722, 0.3071, 0.6526], ["O", 0.3149, 0.2045, 0.6039], ["O", 0.9338, 0.9528, 0.6181], ["Zr", 0.4325, 0.5765, 0.8545], ["O", 0.6998, 0.905, 0.5763], ["O", 0.2116, 0.6051, 0.7156], ["O", 0.7427, 0.9562, 0.7406], ["O", 0.8506, 0.7207, 0.6148], ["O", 0.2279, 0.3051, 0.526], ["O", 0.6207, 0.6062, 0.4985], ["O", 0.1768, 0.3991, 0.8111], ["Zr", 0.2662, 0.4459, 0.7503], ["Zr", 0.7456, 0.7776, 0.7286], ["O", 0.1234, 0.1162, 0.4971], ["O", 0.3575, 0.5545, 0.7913], ["O", 0.8834, 0.5001, 0.5879], ["O", 0.1894, 0.5441, 0.9511], ["O", 0.1849, 0.9543, 0.769], ["O", 0.4308, 0.6956, 0.6874], ["O", 0.8479, 0.5711, 0.7167], ["O", 0.4767, 0.2782, 0.9484], ["O", 0.0678, 0.7494, 0.7717], ["O", 0.931, 0.2335, 0.9447], ["O", 0.555, 0.4822, 0.8921], ["O", 0.0091, 0.5864, 0.8746], ["O", 0.9833, 0.201, 0.5683], ["O", 0.2466, 0.61, 0.5734], ["Al", 0.7725, 0.2043, 0.9371], ["Zr", 0.3028, 0.0957, 0.7621], ["O", 0.9329, 0.5163, 0.791], ["Zr", 0.9244, 0.1241, 0.6302], ["O", 0.0381, 0.8291, 0.9443], ["O", 0.5405, 0.0343, 0.6412], ["O", 0.5559, 0.3355, 0.6675], ["Zr", 0.4249, 0.893, 0.9008], ["O", 0.4872, 0.075, 0.781], ["O", 0.3903, 0.2018, 0.7051], ["O", 0.8044, 0.7131, 0.5275]]}, "definitions": "The barrier for holes is the channel's valence edge less the insulator's, and that for electrons is the insulator's conduction edge less the channel's. By our own rule, the glass's valence edge passes over one filled level for every 20 anions, which in oxides usually puts it 0.2 to 0.7 eV under the highest, and with nitrogen can put it further. Its conduction edge passes over up to as many empty levels that are spread over fewer than ten atoms.", "run_times": ["r²SCAN and HSE06 on the channel's crystal in our DFT code (8 atoms): 41 s on 16 vCPUs (AMD EPYC).", "melt, quench and vibrations of the glass with PET-MAD, 6 runs (103 atoms): 2,084 to 2,220 s each on 4 vCPUs (AMD EPYC).", "r²SCAN relaxation of the glass in our DFT code, 6 runs (103 atoms): 127 to 911 s each on 16 vCPUs (AMD EPYC, Intel Xeon).", "levels of the glass in our DFT code, once with HSE06 and twice with dielectric-dependent PBE0, 6 runs (103 atoms): 203 to 425 s each on 16 vCPUs (AMD EPYC, Intel Xeon).", "melt and quench of the insulator on the channel with PET-MAD, 10 runs (227 atoms): 588 to 1,374 s each on 16 vCPUs (AMD EPYC, Intel Xeon).", "r²SCAN relaxation of the stack in our DFT code, 10 runs (227 atoms): 173 to 424 s each on 16 vCPUs (AMD EPYC, Intel Xeon)."]}